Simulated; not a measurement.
{"formula": "Mg3ZnO4", "space_group": "R-3m", "property": "infrared spectrum", "method": {"name": "r²SCAN, from the harmonic vibrations at Γ and the Born charges", "program": "dft", "known_error": "In our tests of r²SCAN on 200 measured infrared and Raman lines of 41 crystals, half of the frequencies were within 1.6% and nine in ten within 7%, soft ones worst, but no intensity was compared with a measurement."}, "notes": ["By symmetry, the optical modes are 3A1g + 3Eg, seen in Raman spectra alone; and 4A2u + 4Eu, seen in infrared spectra alone.", "Only a few kinds of bond are examined in naming a mode's motion, so it may also stretch others.", "The lines are at their harmonic, transverse frequencies. Stability away from Γ wasn't calculated. Intensities are areas, averaged over directions and for a mole of the formula as it's written. A relative one has the largest as 100, and is null where symmetry forbids the line. Brackets give the direction of the field that is absorbed. Only the main shares of the kinetic energy are given.", "The remaining notes are on the crystal's structure and ground state.", "The gap in r²SCAN is typically 20 to 30% too narrow, by our tests."], "structure": {"cell": {"a": 2.987, "c": 29.208}, "sites": [["Mg", "3a", 0, 0, 0], ["Mg", "6c", 0, 0, 0.2503], ["Zn", "3b", 0, 0, 0.5], ["O", "6c", 0, 0, 0.1237], ["O", "6c", 0, 0, 0.3748]], "relaxed_in": "r²SCAN", "starting_structure": "a calculated one from the Materials Project"}, "values": {"infrared_active_lines": 8, "strongest_line_cm-1": 389, "its_intensity_km_per_mol": 2164, "total_intensity_km_per_mol": 4871, "highest_polar_longitudinal_frequency_cm-1": 701, "lines": [{"frequency_cm-1": 126, "symmetry": "Eu (⊥ c)", "relative_intensity": 4, "raman_active": false, "kinetic_energy": "Zn 62%, Mg 24%"}, {"frequency_cm-1": 157, "symmetry": "Eg", "relative_intensity": null, "raman_active": true, "kinetic_energy": "Mg 58%, O 42%"}, {"frequency_cm-1": 234, "symmetry": "Eu (⊥ c)", "relative_intensity": 6, "raman_active": false, "kinetic_energy": "Mg 67%, O 28%"}, {"frequency_cm-1": 255, "symmetry": "A2u (∥ c)", "relative_intensity": 3, "raman_active": false, "kinetic_energy": "Zn 54%, O 27%, Mg 19%"}, {"frequency_cm-1": 323, "symmetry": "A1g", "relative_intensity": null, "raman_active": true, "kinetic_energy": "Mg 59%, O 41%"}, {"frequency_cm-1": 332, "symmetry": "Eg", "relative_intensity": null, "raman_active": true, "kinetic_energy": "O 87%"}, {"frequency_cm-1": 343, "symmetry": "Eu (⊥ c)", "relative_intensity": 40, "raman_active": false, "kinetic_energy": "O 63%, Mg 35%", "motion": "stretches Mg–O"}, {"frequency_cm-1": 365, "symmetry": "A2u (∥ c)", "relative_intensity": 66, "raman_active": false, "kinetic_energy": "O 62%, Mg 36%", "motion": "stretches Mg–O"}, {"frequency_cm-1": 379, "symmetry": "Eg", "relative_intensity": null, "raman_active": true, "kinetic_energy": "O 71%, Mg 29%", "motion": "stretches Mg–O"}, {"frequency_cm-1": 389, "symmetry": "Eu (⊥ c)", "relative_intensity": 100, "raman_active": false, "kinetic_energy": "O 63%, Mg 37%", "motion": "stretches Mg–O"}, {"frequency_cm-1": 487, "symmetry": "A2u (∥ c)", "relative_intensity": 6, "raman_active": false, "kinetic_energy": "Mg 73%, O 17%"}, {"frequency_cm-1": 568, "symmetry": "A1g", "relative_intensity": null, "raman_active": true, "kinetic_energy": "O 100%"}, {"frequency_cm-1": 641, "symmetry": "A2u (∥ c)", "relative_intensity": 1, "raman_active": false, "kinetic_energy": "O 61%, Mg 36%", "motion": "stretches Mg–O"}, {"frequency_cm-1": 670, "symmetry": "A1g", "relative_intensity": null, "raman_active": true, "kinetic_energy": "O 60%, Mg 40%", "motion": "stretches Mg–O"}]}, "ground_state": {"method": "r²SCAN", "program": "dft", "energy_above_hull_meV_per_atom": 26, "magnetic_order": "none"}, "notes_on_the_results": {"notes": ["The Born charges, as means over directions and each element's atoms, are 2.04 for Mg, 2.17 for Zn and −2.07 for O."]}, "run_times": {"this_property": ["r²SCAN DFPT Γ-point phonons, permittivity and Born charges with their ground state (8 atoms, 128 k-points, further k-points of its own for the field's response): 31 s on 4 vCPUs (AMD EPYC)."]}}